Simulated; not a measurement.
{"step": "Ni(tmeda)Cl2* → Ni(CH3N(CH3)CH2CHN(CH3)CH3)Cl2* + H*", "covered_by": "Cl*, 10 in the cell, or 6.1 a nm²", "abbreviations": {"tmeda": "tetramethylethylenediamine, C6H16N2"}, "face": "NiAl(110)", "about": "Part of a network of reactions for the thermal atomic layer deposition of NiAl on itself. The slab was cut from the crystal at rev-vdW-DF2's lattice (a = 2.881 Å), and is 6.2 Å thick, with its lowest 50% of atoms held and Al and Ni outermost. In rev-vdW-DF2 it had the lowest surface energy of 8 endings of 5 low-index faces that aren't polar, each in its smallest cell, at chemical potentials midway between those of the film's equilibria with its two neighbouring solids. In rev-vdW-DF2's tests of this slab with Cl, CO and an adatom, a finer k-mesh than the energies' moved an energy of adsorption by up to 0.02 eV (1.2%), a wider cell (where the site was the same) by 0.01 eV (1.1%), and more held layers by 0.04 eV (2.9%), where the percentages are of those energies' mean size.", "method": "Plane-wave PAW DFT in our DFT code. rev-vdW-DF2 made the structures and vibrations, from starts that learned potentials proposed, and r²SCAN+rVV10, optB88-vdW and RPBE are single points on those structures. optB88-vdW is close kin to rev-vdW-DF2, so their agreement shows little. RPBE has no dispersion, so it binds large fragments too weakly, to the slab and to each other. A star marks what is adsorbed. Energies are electronic, with no zero-point energy unless they say so. PET-MAD ran with D3 dispersion. The slab is Al56Ni56, with its lowest 56 atoms held, in a cell of 1.64 nm² by 25 Å, with a dipole correction. Its k-mesh is 2×2 shifted for structures and 3×3 for energies, which are extrapolated from a Gaussian smearing of 0.2 eV. Each energy had a search for lower electronic states. rev-vdW-DF2's also tested for a magnet, and the other methods have spin only where it found one. In a bond or a structure the slab's atoms are marked (s) and the layer's (l), and z is from the slab's highest atom under the layer alone. Atoms count as bonded within 1.22 times the sum of their covalent radii plus 0.1 Å, and hollows of different stacking aren't told apart. Wavenumbers are with the slab held still, so by the reduced mass the stretch of a bond to one of its atoms is too low, by up to about half where that atom is much the lighter. The layer is held still too, so the stretch of a heavy atom's bond to one of its light atoms can be several times too low. The layer's copies are spectators, and whatever the equation names is added to them. Every structure has that same count, which stay whole on the slab but are arranged anew, and its energy is taken against the layer alone, as its own search arranged it, which needn't be the lowest way. What is added can squeeze the spectators into the rest of a small cell, which can cost more than on a wide face at this coverage. Only a metal atom that is added, bare or in a complex, may bond to spectators, and not if one of its ligands is their like. Any other bond to one counts as another species, and so as another step. Whether such a layer would form, or last at a process's temperature, isn't tested here. Each reactant and product is at its lowest found, in a cell of its own with the whole layer. But Ni(tmeda)Cl2* was sought by landing the free molecule, so a lower form may lie behind a barrier. A path may pass through such a form, and the values still count from the given one.", "the_layer_alone_in_rev-vdW-DF2": {"copies_by_their_bonds": {"Cl to 2 Al and 1 Ni": 5, "Cl to 1 Al and 1 Ni": 4, "Cl to 1 Al and 2 Ni": 1}}, "search": "The learned potential PET-MAD began 18 scans and 40 guesses with the bonds half made, tried tops in 64 further arrangements of the spectators, and refined the lowest. DFT tried 3 of its lowest paths, and a lower one may exist. Moves between sites, of the spectators too, are taken to be faster than the step.", "known_errors": ["Against 15 barriers of small molecules on Ru, Rh, Ir and NiAl, derived from measurements (three are those of functionals that match molecular beams, one of them RPBE), the mean absolute error was 0.41 eV (46% of the mean size) in rev-vdW-DF2, 0.50 (55%) in r²SCAN+rVV10, 0.35 (39%) in optB88-vdW and 0.16 (18%) in RPBE. On average rev-vdW-DF2 put the 7 from the gas 0.56 eV (77%) too low, the 5 splittings on the surface 0.29 eV (31%) too low and the 3 recombinations 0.28 eV (22%) too high. In rev-vdW-DF2, 29 differences between them of over 0.2 eV (0.87 on average) were 58% off, and 86% had the right sign. So rev-vdW-DF2 missed our pass mark (0.2 eV and 25%, with differences under 50% off and 85% right in sign). RPBE met it. Trends between faces are barely tested. No measured case had a halogen, a precursor or a large ligand, or was on Mo or a silicide.", "In all 26 whole reactions that were checked against tabulated enthalpies (of metal halides, carbonyls and RuO₄), all four methods put the way from the gaseous precursor to the film too far uphill, by a mean 1.6 to 1.9 eV a molecule (47% to 57% of the mean size). Their spread doesn't show this error, and how it's shared among the steps is unknown.", "That check is of clean faces. Among spectators only two values were checked, water's binding among O on Ru and CO's barrier to burning among O on Rh (with 0.44 of a layer, against the measured 0.5), and the mean absolute error was 0.18 eV (20% of the mean size) in rev-vdW-DF2, 0.33 (37%) in r²SCAN+rVV10, 0.18 (21%) in optB88-vdW and 0.27 (30%) in RPBE. These are too few for a pass.", "A lower arrangement may exist. A fragment that is no step's reactant has seldom had such a start.", "Of 161 random states and tops on covered faces, a search twice as long from another seed found one lower by over 0.1 eV for 29 (18%), by 1.12 eV at most, and only a higher one for 25. It found one for 1 of the 2 that had none.", "In 14 random cases with no spin in the narrower cells, VASP's r²SCAN+rVV10 gave the saddles' heights over their two ends within 0.008 eV of this program's on average (1.0% of their mean size), and 0.04 eV at worst."], "outcome": "The top is a saddle that was converged on DFT's forces, with a negative curvature along its mode. DFT relaxations from its two sides gave the structures before and after it. Those could stop at 0.05 eV/Å, so either may be a shelf and no true minimum.", "top_above_the_reactants_eV": {"covered": {"rev-vdW-DF2": 2.28, "r²SCAN+rVV10": 2.3, "optB88-vdW": 2.38, "RPBE": 3.1, "range": "0.82 eV, 33% of their mean size (0.10 eV without RPBE)"}, "clean": {"rev-vdW-DF2": 2.16, "r²SCAN+rVV10": 2.26, "optB88-vdW": 2.28, "RPBE": 2.63}}, "top_above_the_free_molecule_eV": {"covered": {"rev-vdW-DF2": 0.45, "r²SCAN+rVV10": 0.83, "optB88-vdW": 0.29, "RPBE": 3.16, "range": "2.87 eV, 243% of their mean size (0.54 eV without RPBE)", "signs": "agree"}, "clean": {"rev-vdW-DF2": 0.55, "r²SCAN+rVV10": 0.82, "optB88-vdW": 0.51, "RPBE": 2.55}}, "rise_of_the_top_from_the_clean_face_eV": {"rev-vdW-DF2": -0.1, "r²SCAN+rVV10": 0.01, "optB88-vdW": -0.22, "RPBE": 0.61, "range": "0.83 eV, 353% of their mean size (0.23 eV without RPBE)", "signs": "differ, but only by RPBE's"}, "rates": {"about": "By transition-state theory, at kT/h over the highest in free energy of the top and the two sides, with no tunnelling, diffusion or count of equivalent paths. Where two fragments meet, a constant is per site, and is to be multiplied by both coverages. The adsorbate's atoms vibrate harmonically on a rigid slab, with imaginary modes and those under 50 cm⁻¹ raised to that, which understates the entropy of what is loosely bound. They leave out the layer's own vibrations and the entropy of its arrangements. The products apart have no energy here, so no rise to them is counted.", "°C": [200, 300, 400], "forward": {"rev-vdW-DF2_zero_point_change_to_the_top_eV": -0.26, "rev-vdW-DF2_prefactor_over_the_top_at_300_°C_per_s": "4.3e+12", "log10_rate_constant_per_s": {"rev-vdW-DF2": [-9.0, -5.2, -2.4], "r²SCAN+rVV10": [-9.3, -5.3, -2.6], "optB88-vdW": [-10.1, -6.1, -3.2], "RPBE": [-17.8, -12.4, -8.6], "range": [8.8, 7.2, 6.2], "range_without_RPBE": [1.1, 0.9, 0.8]}}, "from_the_gas": {"about": "Of an ideal gas that is trapped at every collision, and then either leaves or takes this step, on 15 sites a nm². It assumes a free way to where the path begins, which may be a ready hole in the layer, so the real chance may be orders of magnitude lower.", "collisions_per_site_and_s_at_10_Pa": [5200.0, 4700.0, 4300.0], "log10_chance_per_collision_if_the_way_in_is_free": {"rev-vdW-DF2": [-7.9, -7.2, -6.7], "r²SCAN+rVV10": [-11.9, -10.6, -9.6], "optB88-vdW": [-6.2, -5.9, -5.6], "RPBE": [-36.8, -31.1, -27.0], "range": [30.6, 25.2, 21.4], "range_without_RPBE": [5.7, 4.7, 4.0]}}}, "in_rev-vdW-DF2": {"apart": {"Ni(tmeda)Cl2*": "Cl to 1 Al (×2)"}, "along_the_path": {"before": {"eV_against_the_top_on_the_structures_mesh": -2.11, "parting_C14–H16_Å": 1.1, "bonded": "Cl to 1 Ni (×2)"}, "top": {"eV_against_the_top_on_the_structures_mesh": 0.0, "parting_C14–H16_Å": 2.04, "bonded": "Ni to 1 Al; H to 1 Ni; Cl to 1 Ni; Cl to 1 Al and 1 Ni"}, "after": {"eV_against_the_top_on_the_structures_mesh": -0.35, "parting_C14–H16_Å": 3.65, "bonded": "H to 1 Al and 1 Ni; Cl to 1 Ni (×2)"}}, "at_the_top": {"bonds_to_the_slab_Å": {"Ni1–Al(s)": [2.91], "H16–Ni(s)": [1.61], "Cl26–Ni(s)": [2.33], "Cl27–Ni(s)": [2.42], "Cl27–Al(s)": [2.81]}, "own_bonds_Å": {"Ni1–N6": 2.13, "C2–N6": 1.48, "N6–C7": 1.48, "N6–C11": 1.51, "C11–C14": 1.48, "Ni1–N17": 2.02, "C14–N17": 1.41, "N17–C18": 1.5, "N17–C22": 1.47, "Ni1–Cl26": 2.27, "Ni1–Cl27": 2.21}, "bader_charge_e": -0.41, "bader_charges_e": {"Ni1": 0.61, "C2": 0.28, "N6": -0.91, "C7": 0.3, "C11": 0.27, "C14": 0.28, "N17": -1.0, "C18": 0.28, "C22": 0.28, "Cl26": -0.56, "Cl27": -0.57}, "work_function_eV": {"the_layer_alone": 5.05, "with_it": 3.98}, "moment_of_the_cell_μB": 0.22, "wavenumbers_cm-1": "333i 45 63 68 83 90 122 127 135 141 175 182 185 197 211 229 238 247 264 269 290 301 315 352 362 425 440 469 477 498 574 624 659 781 819 928 952 975 996 1004 1037 1067 1076 1079 1110 1140 1146 1165 1223 1238 1246 1307 1331 1372 1378 1401 1405 1415 1421 1428 1432 1439 1444 1451 1456 1465 2871 2889 2905 2919 2928 2971 2980 2986 3010 3029 3045 3059 3098 3101 3103", "to_the_nearest_spectators_Å": ["H23–Cl(l) 2.44", "H5–Cl(l) 2.69", "H12–Cl(l) 2.77"], "structure_Å": "Ni1 0.00 0.00 2.79; C2 2.68 1.31 2.99; H3 3.01 0.61 2.22; H4 3.57 1.63 3.56; H5 2.20 2.19 2.55; N6 1.73 0.61 3.88; C7 1.45 1.51 5.02; H8 1.00 2.43 4.63; H9 0.74 1.04 5.72; H10 2.38 1.76 5.56; C11 2.40 -0.68 4.29; H12 3.49 -0.64 4.13; H13 2.23 -0.81 5.38; C14 1.80 -1.77 3.49; H15 2.33 -2.70 3.29; H16 2.09 -1.48 1.49; N17 0.39 -1.81 3.59; C18 -0.23 -1.67 4.95; H19 -1.32 -1.64 4.83; H20 0.05 -2.55 5.56; H21 0.10 -0.77 5.46; C22 -0.16 -3.03 2.98; H23 -1.25 -3.02 3.07; H24 0.25 -3.91 3.50; H25 0.13 -3.07 1.92; Cl26 -0.33 2.15 2.13; Cl27 -2.01 -0.53 2.05; Al(s) 0.09 -0.66 -0.04; Ni(s) 2.34 -1.50 -0.10; Ni(s) 0.06 1.85 -0.14; Al(s) -2.28 -2.32 -0.11; Ni(s) -2.30 0.15 -0.26; Cl(l) -3.10 -3.89 1.75; Cl(l) 3.78 4.14 1.59; Cl(l) 5.02 -2.25 2.47"}}, "notes": ["Each method takes the free molecule at its own lowest spin, with 0 unpaired electrons in rev-vdW-DF2, but 2 in r²SCAN+rVV10 and 2 in RPBE. On the surface they all began from rev-vdW-DF2's spin, so one that favours another may bind it too weakly, by up to several tenths of an eV."], "run_times": ["a search for a fragment's layers with the learned potential PET-MAD (134 atoms): 3,970 s on 16 vCPUs (Intel Xeon).", "anneals by molecular dynamics, and relaxations with a learned potential, and not DFT (122 atoms): 92 s on one shared H100.", "relaxations with a learned potential, and not DFT (122 atoms): 1 s on one shared H100.", "rev-vdW-DF2 relaxation of a slab in our DFT code, 5 runs (122 atoms): 215 to 528 s each on 16 vCPUs (AMD EPYC, Intel Xeon).", "rev-vdW-DF2 single point on a slab in our DFT code, with a search for lower electronic states, 4 runs (122 to 149 atoms): 49 to 1,501 s each on 16 vCPUs (AMD EPYC, Intel Xeon).", "a search for a fragment's poses with the learned potential PET-MAD (139 atoms): 612 s on 16 vCPUs (AMD EPYC).", "a search for a step's saddles with the learned potential PET-MAD, 2 runs (139 to 149 atoms): 3,476 to 3,757 s each on 16 vCPUs (AMD EPYC, Intel Xeon).", "a search for a fragment's poses among spectators with the learned potential PET-MAD (149 atoms): 1,117 s on 16 vCPUs (Intel Xeon).", "rev-vdW-DF2 search for a saddle and its ends in our DFT code, with the learned potential PET-MAD choosing the steps (149 atoms): 2,872 s on 16 vCPUs (Intel Xeon).", "r²SCAN+rVV10 single point on a slab in our DFT code, with a search for lower electronic states (122 atoms): 254 s on 16 vCPUs (AMD EPYC).", "optB88-vdW single point on a slab in our DFT code, with a search for lower electronic states (122 atoms): 100 s on 16 vCPUs (AMD EPYC).", "RPBE single point on a slab in our DFT code, with a search for lower electronic states (122 atoms): 64 s on 16 vCPUs (AMD EPYC).", "r²SCAN+rVV10 single point on a slab in our DFT code, with a search for lower electronic states (149 atoms): 340 s on 32 vCPUs (Intel Xeon).", "optB88-vdW single point on a slab in our DFT code, with a search for lower electronic states (149 atoms): 470 s on 32 vCPUs (AMD EPYC).", "RPBE single point on a slab in our DFT code, with a search for lower electronic states (149 atoms): 551 s on 32 vCPUs (Intel Xeon).", "rev-vdW-DF2 force constants of an adsorbate by finite differences in our DFT code, 5 runs (149 atoms): 961 to 4,242 s each on 16 vCPUs (AMD EPYC, Intel Xeon)."]}